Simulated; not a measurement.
{"formula": "NaGdW2O8", "space_group": "I-4", "property": "refractive index and optical absorption", "method": {"name": "r²SCAN by independent particles, moved to HSE06's gap, without excitons, local fields, phonons or spin–orbit coupling", "program": "dft", "known_error": "We have no test on magnets, and in our tests on 54 other crystals with direct gaps over 1.2 eV, it missed the refractive index measured below the gap by 3% on average."}, "notes": ["In a magnet one shift for all transitions is crude, and those within an ion's own shell, which colour many such crystals, are missing. If p, d or f levels of W form a band edge, spin–orbit coupling mixes them, which can brighten a weak or forbidden transition, though not one that parity forbids. r²SCAN misplaces the f levels of Gd, so the transitions from or to them are unreliable.", "Spin–orbit coupling, which is left out, narrows the band gap by an estimated 0.06 eV, and may move the onsets by as much.", "The onsets share the error of HSE06's gap. In our tests on 35 oxides of early transition metals to which it gave over 4 eV, HSE06's gap was always wider than the measured one, mostly an edge of absorption, by 1.0 eV on average.", "Coordinates of k are in the reciprocal axes of the conventional cell.", "The remaining notes are on the crystal's structure and ground state.", "In a wide-gap oxide of Ti, V, Nb, Ta, Mo or W, the gap in r²SCAN is typically 0 to 15% below the measured edge of absorption, by our tests.", "r²SCAN can choose the wrong magnetic order, or give one to a crystal that really has none."], "caution": "The crystal's structure or ground state is in some doubt; see the notes after the results.", "values": {"refractive_index_at_long_wavelengths": 2.01, "electronic_permittivity": 4.06, "refractive_index_at_589_nm": 2.06, "refractive_index_at_589_nm_by_polarisation": {"across c": 2.07, "along c": 2.02}, "birefringence_at_long_wavelengths": 0.046, "birefringence_at_589_nm": 0.049, "abbe_number": 36, "onset_of_direct_absorption_at_1_per_μm_eV": 5.58, "onset_above_band_gap_eV": 0.16, "onset_of_direct_absorption_at_10_per_μm_eV": 5.86, "direct_absorption_at_589_nm_per_μm": 0, "efficiency_of_an_ideal_solar_cell_0.5_μm_thick_by_direct_absorption_percent": 0.0}, "structure": {"cell": {"a": 5.238, "c": 11.292}, "sites": [["Na", "2a", 0, 0, 0], ["Gd", "2c", 0, 0.5, 0.25], ["W", "2b", 0, 0, 0.5], ["W", "2d", 0, 0.5, 0.75], ["O", "8g", 0.1482, 0.2405, 0.4109], ["O", "8g", 0.1612, 0.7412, 0.8335]], "relaxed_in": "r²SCAN", "starting_structure": "a calculated one, made by putting other elements into a structure from the Materials Project or the Crystallography Open Database and relaxing it with the learned potential PET-OMat"}, "ground_state": {"method": "r²SCAN", "program": "dft", "energy_above_hull_meV_per_atom": 0, "magnetic_order": "ferromagnetic", "kind_of_order_is_decided_in_this_method": false}, "notes_on_the_results": {"notes": ["Every transition is moved up by 1.10 eV, which makes the least direct gap 5.50 eV, as in HSE06. The band gap in HSE06 is 5.43 eV, and without phonons nothing is absorbed between the two.", "The transition across r²SCAN's least direct gap, at a point near k = (0, 0, 0.44), is weak: its Kane energy 2|p|²/m is 0.14 eV, as a mean over polarisations (0.21 across c and 0.00 along c). That is summed over the 2 transitions within about 0.03 eV of the lowest. The first transition at that point whose mean Kane energy is 1 eV or more lies 0.59 eV higher.", "The polarisations' onsets lie close together: their spread, from where one reaches 1 per μm to where all do, is 0.04 eV.", "Up to 12 eV, the mean ε₂, smoothed by 0.1 eV, has peaks of 5.9 at 6.8 eV and 6.1 at 10.5 eV.", "The remaining notes are on the crystal's structure and ground state.", "The magnetic order is undecided, since the lowest states are too close to rank with confidence."]}, "run_times": {"this_property": ["HSE06 single point with band energies (12 atoms, 32 k-points, bands at 5 k-points, spin-polarised): 35 s on 16 vCPUs (Intel Xeon).", "r²SCAN single point with independent-particle optics (12 atoms, 256 k-points, 112 bands, k·p interpolation between the k-points, spin-polarised): 3.1 min on 4 vCPUs (Intel Xeon).", "r²SCAN single point with independent-particle optics (12 atoms, 256 k-points, 1 k-point for the optics, 43 empty bands, spin-polarised): 3.1 min on 4 vCPUs (Intel Xeon).", "Together these used 34 vCPU-minutes."]}}